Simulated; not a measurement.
{"fragment": "C", "formula": "C", "face": "Ru(0001)", "about": "Part of a network of reactions for the thermal atomic layer deposition of Ru on itself. The slab was cut from the crystal at rev-vdW-DF2's lattice (a = 2.711, c = 4.276 Å), and is 6.4 Å thick, with its lowest 50% of atoms held. In rev-vdW-DF2's tests of this slab with Cl, CO and an adatom, a finer k-mesh than the energies' moved an energy of adsorption by up to 0.01 eV (0.5%), a wider cell (where the site was the same) by 0.01 eV (0.6%), and more held layers by 0.07 eV (3.3%), where the percentages are of those energies' mean size.", "method": "Plane-wave PAW DFT. rev-vdW-DF2 made the structures and vibrations, from starts that learned potentials proposed, and r²SCAN+rVV10, optB88-vdW and RPBE are single points on those structures. optB88-vdW is close kin to rev-vdW-DF2, so their agreement shows little, and RPBE has no dispersion, so it binds large fragments too weakly. A star marks what is adsorbed. Each fragment is alone in its cell on a clean face, where a film that grows is crowded and rough. Energies are electronic, with no zero-point energy unless they say so. The slab is Ru64, with its lowest 32 atoms held, in a cell of 1.02 nm² by 20 Å, with a dipole correction. Its k-mesh is 2×2 shifted for structures and 3×3 shifted for energies, which are extrapolated from a Gaussian smearing of 0.2 eV. Each energy had a search for lower electronic states. rev-vdW-DF2's also tested for a magnet, and the other methods have spin only where it found one. Free molecules and solids were relaxed in rev-vdW-DF2 too, in cells and meshes of their own, and each method has one cutoff for them and the slab. Atoms count as bonded within 1.22 times the sum of their covalent radii plus 0.1 Å, and hollows of different stacking aren't told apart. Wavenumbers are with the slab held still, so by the reduced mass the stretch of a bond to one of its atoms is too low, by up to about half where that atom is much the lighter.", "search": "The learned potential PET-MAD relaxed 32 starts, which were made by docking it at random sites. Another learned potential relaxed 48 more starts. DFT relaxed 2 of the proposed structures.", "known_errors": ["Against 9 binding energies of H, O and small molecules on Ru, Rh and Ir, derived from measurements, the mean absolute error was 0.33 eV (29% of the mean size) in rev-vdW-DF2, 0.49 (43%) in r²SCAN+rVV10, 0.33 (29%) in optB88-vdW and 0.29 (25%) in RPBE. In rev-vdW-DF2, all of them were too strong. RPBE's error is mostly that of NH₃ and two alkanes, which it binds too weakly or not at all. In rev-vdW-DF2, 7 differences between them of over 0.2 eV (0.61 on average) were 25% off, and 100% had the right sign. So rev-vdW-DF2 missed our pass mark (0.2 eV and 25%, with differences under 50% off and 85% right in sign). Trends between faces are barely tested. No measured case had a halogen, a precursor or a large ligand, or was on Mo or a compound.", "A random 75 early fragments were searched again, about three times as hard and from another seed. In rev-vdW-DF2 that found a state over 0.1 eV lower (3% of a mean formation energy) in 6 of them, by at most 0.8 eV. The larger ones among them had had about 50 to 65 starts on PET-MAD, where later ones have 112."], "formation_energy_eV": {"reaction": "CH4(g) → C* + 2 H2(g)", "rev-vdW-DF2": 1.1, "r²SCAN+rVV10": 1.13, "optB88-vdW": 1.15, "RPBE": 1.46, "range": "0.36 eV, 30% of their mean size (0.05 eV without RPBE)", "signs": "agree"}, "in_rev-vdW-DF2": {"bonded": "C to 3 Ru", "bonds_to_the_slab_Å": {"C1–Ru(s)": [1.92, 1.93, 1.93]}, "bader_charge_e": -0.63, "work_function_eV": {"clean": 5.3, "with_it": 5.39}, "d_band_centre_of_the_bonded_atoms_when_clean_eV": -1.46, "largest_move_of_a_slab_atom_Å": 0.12, "wavenumbers_cm-1": "499 501 565", "poses_and_their_eV_above_it_on_the_structures_mesh": [["C to 3 Ru", 0.0], ["C to 3 Ru", 0.57]], "structure_Å": "C1 0.00 0.00 1.04; Ru(s) -1.44 -0.83 0.07; Ru(s) 0.00 1.66 0.07; Ru(s) 1.44 -0.83 0.07"}, "run_times": ["a search for a fragment's poses with the learned potential PET-MAD (65 atoms): 33 s on 16 vCPUs (AMD EPYC).", "relaxations with a learned potential, and not DFT (65 atoms): 3 s on one shared H100.", "rev-vdW-DF2 relaxation of a slab, 3 runs (64 to 65 atoms): 29 to 40 s each on 16 vCPUs (AMD EPYC).", "rev-vdW-DF2 single point on a slab, with a search for lower electronic states, 3 runs (64 to 65 atoms): 18 to 251 s each on 16 vCPUs (AMD EPYC).", "r²SCAN+rVV10 single point on a slab, with a search for lower electronic states, 2 runs (64 to 65 atoms): 89 to 91 s each on 16 vCPUs (AMD EPYC).", "optB88-vdW single point on a slab, with a search for lower electronic states, 2 runs (64 to 65 atoms): 27 to 55 s each on 16 vCPUs (AMD EPYC).", "RPBE single point on a slab, with a search for lower electronic states, 2 runs (64 to 65 atoms): 27 to 29 s each on 16 vCPUs (AMD EPYC).", "rev-vdW-DF2 force constants of an adsorbate by finite differences in the DFT code (65 atoms): 55 s on 16 vCPUs (AMD EPYC)."]}